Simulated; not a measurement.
{"formula": "Zr3Ti2Ga3", "space_group": "P6_3/mcm", "property": "dilute substitutional solute", "of": {"solute": "Al"}, "method": {"name": "r²SCAN supercell, relaxed in a fixed cell and corrected for its strain", "program": "dft", "known_error": "In pure non-magnetic metals, plain r²SCAN missed 22 measured heats of solution by 0.13 eV on average and up to 0.5, 32 changes of volume by 0.6 Å³ and up to 3.8, with transition metals' the worst, and 18 bindings with a vacancy by 0.07 eV and up to 0.2, and all three heats at saturation were 0.3 to 0.7 eV too high; no compound was checked; no magnet was checked in this functional."}, "notes": ["One atom of Al took the place of one of Ga or Ti or Zr in a ferromagnetic supercell of 48 atoms that repeats every 9.6 Å, and the atoms were relaxed in the fixed cell. Each of three unlike sites was calculated.", "The remaining notes are on the crystal's structure and ground state.", "r²SCAN can give a metal moments that are too large, or that the real one lacks, and can choose the wrong order."], "caution": "The crystal's structure or ground state is in some doubt; see the notes after the results.", "structure": {"cell": {"a": 7.928, "c": 5.491}, "sites": [["Zr", "6g", 0.2443, 0, 0.25], ["Ti", "4d", "1/3", "2/3", 0], ["Ga", "6g", 0.5999, 0, 0.25]], "relaxed_in": "r²SCAN", "starting_structure": "a measured one from the Crystallography Open Database"}, "values": {"replaces": "Ga", "heat_of_solution_from_its_element_eV": -0.94, "chemical_potential_of_the_replaced_atom_for_that_heat_from_its_element_eV": -1.44, "heat_of_solution_at_saturation_eV": 0.11, "change_of_volume_Å3_per_solute_atom": 1.6}, "ground_state": {"method": "r²SCAN", "program": "dft", "energy_above_hull_meV_per_atom": 0, "magnetic_order": "ferromagnetic", "kind_of_order_is_decided_in_this_method": false}, "notes_on_the_results": {"notes": ["Its heat of solution on Ga is −0.94 eV, counted from fcc Al (space group Fm-3m), so dissolving it gives off heat. That is for the growth of the host that favours the solute most, with a chemical potential, counted from the element at 0 K, of −1.44 eV for Ga, in equilibrium with solid ZrTiGa from Alexandria and solid Zr₂Ga from the Materials Project. The heat would be 0.08 eV on Ti and 0.26 eV on Zr, in the growth that favours each. So those differences needn't be site preferences. The Al prefers the site of Ga to that of Ti by 1.12 eV where the host is grown poorest in Ga, and the site of Ga to that of Ti by 0.63 eV where it is poorest in Ti or Zr. At saturation the heat on Ga is 0.11 eV, with chemical potentials, counted from the elements at 0 K, of −0.75 eV for Al and −1.15 eV for Ga, in equilibrium with solid Ti₃Al from the Materials Project, solid Zr₆Al₇ (structure by analogy) and solid Zr₄Al₃ from the Materials Project. That heat depends on how stable solid Zr₆Al₇ really is, for which only a predicted structure was used. The higher the heat at saturation, the less dissolves.", "With the Al on Ga, relaxing moves the nearest atoms: 5 Zr by 0.01 Å outwards on average; 4 Ti by 0.02 Å outwards; 2 Ga by 0.05 Å inwards. The Al ends 0.04 Å off the site, and as nearest neighbours has 4 Ti at 2.79 Å, 5 Zr at 2.80 to 3.04 Å and 2 Ga at 3.10 Å. By the cell's stress and the host's bulk modulus, each atom of Al would swell the crystal by 1.6 Å³, or 8% of a mean atom's volume. The Al has next to no moment. It changes the crystal's net moment by −0.08 μB.", "On Ti the Al would change the volume by −1.7 Å³, and has 2 Ti at 2.77 Å and 6 Ga at 2.83 Å. On Zr it would change the volume by −7.2 Å³, and has 5 Ga at 2.74 to 3.13 Å.", "No site between the atoms was calculated. Each cell was relaxed again after the Al had been pushed 0.3 Å off its place, so that no symmetry could hold it. That gained no more than 0.02 eV. A lower form may still have been missed. Zero-point motion and the entropy of vibrations are left out.", "The remaining notes are on the crystal's structure and ground state.", "The magnetic order is undecided, since the lowest states are too close to rank with confidence."]}, "run_times": {"this_property": ["Choice of a supercell: 2 s on 16 vCPUs (AMD EPYC).", "r²SCAN single point, 6 runs (spin-polarised): from 27 s (16 atoms, 588 k-points) to 5.7 min (48 atoms, 196 k-points) on 16 vCPUs (AMD EPYC), summing to 16 min.", "r²SCAN relaxation in a fixed cell, 9 runs (48 atoms, 3×3×3 k-mesh, spin-polarised): from 51 s (3 steps) to 2.9 min (5 steps) on 16 vCPUs (AMD EPYC), summing to 17 min.", "Together these used 8.9 vCPU-hours.", "Its runs, timed or not, include those on the perfect crystal, but not any shared ones behind its elements' energies and its competing phases."]}}